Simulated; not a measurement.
{"material": "amorphous ZrSiO₄", "defect": "La in place of Zr", "method": "These results are calculated by density functional theory, in the hybrid HSE06 unless a key names another functional. The film is modelled by 6 periodic cells, with no surface, which were chosen from 8 for a low energy, a wide gap and few dangling bonds. First the learned potential PET-MAD-S 1.6 quenched them from the melt at about 70 K/ps, with springs to keep hot anions from pairing. r²SCAN then aged each by keeping whichever of over 100 local disturbances lowered it, and r²SCAN+rVV10 relaxed it to zero stress. Plain r²SCAN then relaxed its atoms once more. Each site is a random Zr atom of a cell. The film only relaxes about the defect, and isn't melted or annealed with it, so an impurity that was there during growth may be bonded otherwise. Our plane-wave PAW DFT code relaxed each charge at fixed volume and spin, first in r²SCAN (500 eV) from distorted starts and from the neighbouring charges' structures, and then in HSE06 (450 eV) from the best of those, at Γ. Spin–orbit coupling and zero-point motion are left out. Charged cells have Kumagai and Oba's correction, and vertical levels that of Gake et al., both in our own code, with the film's dielectric constants from perturbation theory in r²SCAN, at Γ in one to three of its cells.", "known_error": "In our tests, mostly on vacancies, H and main-group guests in oxides and nitrides, a site's thermodynamic level in HSE06 moved by 0.05 eV in VASP at the same structures (root mean square), by 0.2 in a cell four times as large, and by 0.2 with 60% more starts, which moved a mean of six sites by 0.1. Most hardly moved, and a few by 1 eV or more. Those starts moved HSE06's vertical levels by 0.4 eV, and formation energies in both HSE06 and r²SCAN by 0.2, apart from two sites in Si₃N₄. Where we compared them, HSE06's gaps of such cells lay from about 1.5 eV under measured ones (SiO₂ and AlN) to about 1 over (Nb₂O₅), so whether a level near an edge is in a real film's gap isn't settled.", "check_against_measurements": "In HSE06, eleven vertical levels in amorphous oxides were 0.9 eV from measured absorption, photoemission and detrapping energies (root mean square), which misses our bar of 0.6, though an absorption also has the attraction that these leave out. The error in a change was 1.2 eV, against 2.1 for predicting none. HSE06's thermodynamic levels in two silicate glasses failed against redox potentials in melts: under 80% of pairs were in order, and changes were worse than predicting none. A melt compensates each charge and these cells don't, and the errors follow the defect's charge, by about 1 eV for each unit.", "definitions": "A level is the Fermi level at which two relaxed charges are equal in energy, whatever barrier lies between them. A vertical level keeps the atoms of its first charge, and has no attraction between electron and hole. Each method's edges are its own highest filled and lowest empty levels of the same cell with nothing added. They can be tail states, and they and the film's own traps can lie on the miscoordinated atoms that a fast quench leaves. U is the level at which a charge gains an electron less that at which it loses one. It is given only at sites where every carrier is on or beside the defect, and the spin on the La changes in both steps with no bond between anions made or broken, so its mean needn't be the difference of the mean levels. A carrier counts as spread if under about half of it lies in a sphere of 15 atoms' volume. So small a cell can't hold a shallow, hydrogen-like state. A state with no unpaired electron is spin-restricted. Each method has its own state of each charge, which is the lowest that it found, except that one with a spread carrier has to be 0.7 eV lower to count, and one with a carrier trapped elsewhere 0.5 eV. Charges that weren't tried can be lower, as the film itself can trap further carriers. A bond is any contact within 0.45 Å of the covalent radii's sum that no third atom bridges at over 80°. Formation energies have the Fermi level at the method's own valence edge, and exchange atoms with double hcp La and ω-Zr. They leave out what the glass itself gained, where undoing the defect shows a gain. If the La held all the change, its formal valence would be the charge plus 4. An atom's spin or share is that in its Voronoi cell.", "charges_tried": ["0", "−1"], "site": "5 of 6", "place_angstrom": [7.22, 10.44, 3.47], "bonds_of_the_Zr_that_was_there_in_r2scan": "O at 1.96, O at 1.98, O at 2.02, O at 2.07, O at 2.18 Å", "the_host_cells_atoms_by_number_of_bonds_in_r2scan": {"O": {"2": 34, "3": 36, "4": 2}, "Si": {"4": 16, "5": 2}, "Zr": {"5": 5, "6": 8, "7": 3, "8": 2}}, "structure_before_relaxing_made_from_the_r2scan_host": {"lattice_angstrom": [[11.803, -0.205, 0.02], [-0.202, 11.29, 0.054], [0.018, 0.055, 11.088]], "positions_angstrom": {"O1": [4.84, 5.66, 4.87], "O2": [3.04, 10.7, 7.77], "O3": [6.92, 8.67, 2.44], "O4": [7.75, 3.06, 1.81], "O5": [8.9, 2.7, 4.24], "O6": [6.62, 10.91, 5.34], "O7": [11.42, 4.5, 10.16], "O8": [1.6, 6.0, 0.35], "O9": [10.36, 0.57, 4.8], "O10": [9.71, 6.46, 0.41], "O11": [6.8, 9.79, 11.01], "O12": [1.65, 3.48, 7.23], "O13": [2.8, 0.0, 2.19], "O14": [5.56, 0.78, 7.35], "O15": [2.53, 6.04, 6.78], "O16": [4.6, 2.65, 2.06], "O17": [0.1, 8.46, 0.09], "O18": [9.66, 9.51, 0.78], "O19": [3.45, 1.85, 8.62], "O20": [-0.08, 5.3, 6.83], "O21": [6.94, 4.26, 6.98], "O22": [9.38, 7.53, 2.69], "O23": [0.31, 4.27, 1.89], "O24": [11.56, 6.36, 2.24], "O25": [3.39, 4.48, 8.83], "O26": [10.3, 9.24, 7.21], "O27": [2.0, 6.81, 2.85], "O28": [7.68, 6.57, 7.93], "O29": [9.44, 4.84, 2.73], "O30": [5.14, 10.77, 2.9], "O31": [6.4, 9.01, 8.49], "O32": [1.45, 2.07, 1.13], "O33": [4.17, 3.37, 6.58], "O34": [1.29, 8.64, 7.42], "O35": [7.67, 7.07, 4.68], "O36": [1.55, 6.72, 8.95], "O37": [10.91, 10.2, 9.64], "O38": [3.96, 11.21, 5.28], "O39": [0.97, 7.35, 5.25], "O40": [2.26, 9.11, 3.93], "O41": [5.67, 1.91, 4.82], "O42": [4.54, 7.78, 3.48], "O43": [0.74, 11.01, 5.52], "O44": [7.66, 1.37, 10.82], "O45": [4.85, 11.05, 9.63], "O46": [0.52, 0.98, 3.12], "O47": [11.47, 2.11, 9.38], "O48": [3.8, 9.2, 0.56], "O49": [2.64, 4.49, 2.29], "O50": [7.05, 4.51, 3.92], "O51": [8.62, 11.03, 8.54], "O52": [10.36, 7.45, 4.99], "O53": [7.32, 6.33, 1.58], "O54": [0.27, 10.95, 0.82], "O55": [6.78, 4.69, 9.61], "O56": [3.39, 8.17, 6.28], "O57": [9.96, 2.01, 0.9], "O58": [9.12, 4.36, 8.5], "O59": [11.32, 9.68, 3.53], "O60": [10.05, 2.44, 6.69], "O61": [8.86, 8.61, 9.33], "O62": [8.16, 0.5, 2.21], "O63": [6.96, 7.34, 10.33], "O64": [5.2, 5.21, 2.16], "O65": [3.73, 7.69, 8.8], "O66": [4.67, 6.9, 11.0], "O67": [8.72, 9.48, 4.32], "O68": [11.48, 2.94, 4.62], "O69": [10.67, 6.86, 8.58], "O70": [4.23, 4.42, 11.19], "O71": [2.75, 2.14, 4.15], "O72": [1.81, 4.79, 4.79], "Si73": [9.73, 9.84, 8.59], "Si74": [7.65, 4.94, 8.26], "Si75": [3.2, 3.25, 7.83], "Si76": [4.25, 0.46, 8.34], "Si77": [2.5, 7.51, 7.68], "Si78": [9.95, 6.15, 1.97], "Si79": [5.6, 0.52, 5.74], "Si80": [1.34, 0.57, 1.73], "Si81": [8.29, 3.77, 3.19], "Si82": [4.1, 4.13, 1.69], "Si83": [11.12, 9.65, 0.08], "Si84": [11.67, -0.24, 4.31], "Si85": [10.16, 2.16, 5.12], "Si86": [7.5, 7.87, 8.85], "Si87": [8.97, 7.92, 4.28], "Si88": [8.39, 1.69, 1.14], "Si89": [1.3, 5.62, 1.9], "Si90": [1.41, 4.88, 6.36], "Zr91": [2.38, 10.02, 6.02], "Zr92": [6.99, 11.2, 9.65], "Zr93": [3.08, 6.81, 4.72], "Zr94": [0.36, 8.09, 3.58], "Zr95": [11.3, 7.53, 6.87], "Zr96": [6.24, 6.6, 3.38], "Zr97": [5.0, 8.76, 10.14], "Zr98": [8.11, 8.26, 0.83], "Zr99": [10.86, 3.55, 8.13], "Zr100": [1.23, 3.14, 3.44], "Zr101": [3.76, 9.4, 2.48], "Zr102": [5.73, 3.96, 5.52], "Zr103": [11.62, 2.78, 11.2], "Zr104": [4.21, 1.22, 3.32], "Zr105": [3.13, 5.95, 10.06], "Zr106": [11.59, 6.54, 10.23], "Zr107": [6.14, 5.48, 0.19], "La108": [7.22, 10.44, 3.47]}}, "gap_in_hse06_ev": 5.63, "gap_in_r2scan_ev": 4.43, "levels": [{"charges": "0/−1", "above_valence_edge_in_hse06_ev": 1.37, "below_conduction_edge_in_hse06_ev": 4.26, "above_valence_edge_in_r2scan_ev": 0.71, "notes_on_hse06": ["Here the spin changes on the atoms beside the La, and hardly on the La itself."]}], "vertical_levels": [{"from_charge": "0", "to_charge": "−1", "above_valence_edge_in_hse06_ev": 3.5, "below_conduction_edge_in_hse06_ev": 2.13}, {"from_charge": "−1", "to_charge": "0", "above_valence_edge_in_hse06_ev": 0.11, "below_conduction_edge_in_hse06_ev": 5.51}], "gained_by_the_glass_itself_in_hse06_ev": 0.02, "states_in_hse06": [{"charge": "0", "unpaired_electrons": 1, "carriers": "on or beside the defect", "lowest_of_the_charges_tried_at_fermi_levels": "below 1.37 eV", "formation_energy_in_r2scan_ev": 2.7, "bonds_of_the_added_La": "O at 2.22, O at 2.23, O at 2.47, O at 2.47, O at 2.48, O at 2.92, O at 3.00 Å", "atoms_with_most_spin": [{"atom": "O3", "spin": 0.57, "from_the_added_atom_angstrom": 2.5, "bonds": "Zr at 2.08, La at 2.47, Zr at 2.53 Å"}, {"atom": "O67", "spin": 0.41, "from_the_added_atom_angstrom": 2.2, "bonds": "Si at 1.59, La at 2.22 Å"}], "other_minima": [{"uncorrected_energy_over_this_in_hse06_ev": 0.12, "unpaired_electrons": 1}, {"uncorrected_energy_over_this_in_hse06_ev": 0.61, "unpaired_electrons": 1}], "unpaired_electrons_tried_in_either_method": [1], "starts": {"HSE06": 4, "r²SCAN": 13}, "largest_force_ev_per_angstrom": 0.021, "relaxed_positions_of_atoms_that_moved_over_0.15_angstrom": {"O2": [3.19, 10.72, 7.84], "O3": [7.1, 8.78, 2.67], "O5": [8.81, 2.42, 4.06], "O6": [6.65, 10.97, 5.49], "O7": [11.67, 4.41, 9.9], "O9": [10.34, 0.47, 4.67], "O10": [9.97, 6.03, 0.42], "O11": [6.69, 9.58, 11.09], "O14": [5.5, 0.99, 7.29], "O17": [0.05, 8.34, 0.0], "O22": [9.45, 7.34, 2.62], "O24": [11.65, 6.25, 2.4], "O26": [10.25, 9.47, 7.22], "O28": [7.77, 6.43, 7.94], "O29": [9.47, 4.71, 2.82], "O31": [6.26, 8.56, 8.62], "O32": [1.44, 1.94, 0.9], "O35": [7.75, 6.92, 4.67], "O44": [7.62, 2.09, 10.32], "O45": [5.03, 11.2, 9.65], "O47": [11.38, 2.0, 9.29], "O51": [8.51, 11.08, 8.85], "O54": [0.29, 10.78, 0.86], "O57": [9.93, 2.35, 0.71], "O60": [9.95, 2.35, 6.58], "O62": [8.02, 0.49, 1.03], "O63": [7.45, 7.05, 10.44], "O65": [3.59, 7.82, 8.82], "O66": [4.89, 6.97, 10.74], "O67": [8.71, 9.33, 4.06], "O68": [11.38, 2.89, 4.5], "Si76": [4.34, 0.58, 8.37], "Si78": [10.08, 5.95, 1.99], "Si86": [7.56, 7.67, 8.93], "Si87": [8.99, 7.76, 4.17], "Si88": [8.35, 2.06, 0.66], "Zr92": [7.11, 11.41, 10.18], "Zr95": [11.23, 7.77, 6.86], "Zr97": [4.85, 8.97, 10.01], "Zr103": [11.71, 2.77, 11.03], "La108": [7.52, 11.09, 3.44]}}, {"charge": "−1", "unpaired_electrons": 0, "lowest_of_the_charges_tried_at_fermi_levels": "above 1.37 eV", "formation_energy_in_r2scan_ev": 3.41, "correction_included_in_hse06_ev": 0.01, "bonds_of_the_added_La": "O at 2.15, O at 2.23, O at 2.49, O at 2.51, O at 2.51, O at 3.14 Å", "unpaired_electrons_tried_in_either_method": [0], "starts": {"HSE06": 1, "r²SCAN": 9}, "largest_force_ev_per_angstrom": 0.024, "relaxed_positions_of_atoms_that_moved_over_0.15_angstrom": {"O2": [3.19, 10.73, 7.82], "O5": [8.82, 2.47, 4.09], "O7": [11.61, 4.45, 9.97], "O10": [9.91, 6.17, 0.45], "O11": [6.69, 9.56, 10.99], "O14": [5.5, 0.99, 7.27], "O21": [7.0, 4.12, 6.93], "O24": [11.62, 6.27, 2.4], "O26": [10.28, 9.44, 7.24], "O28": [7.78, 6.4, 7.89], "O29": [9.48, 4.71, 2.81], "O31": [6.22, 8.5, 8.54], "O32": [1.42, 1.96, 0.96], "O35": [7.71, 6.92, 4.68], "O44": [7.65, 2.08, 10.33], "O45": [5.04, 11.19, 9.62], "O51": [8.49, 11.06, 8.81], "O57": [9.93, 2.28, 0.74], "O58": [9.12, 4.21, 8.55], "O61": [8.8, 8.58, 9.17], "O62": [8.0, 0.46, 1.04], "O63": [7.4, 7.01, 10.39], "O65": [3.59, 7.8, 8.83], "O66": [4.89, 6.95, 10.75], "O67": [8.8, 9.34, 4.4], "Si76": [4.36, 0.58, 8.34], "Si78": [10.03, 6.01, 2.03], "Si86": [7.52, 7.64, 8.88], "Si88": [8.35, 2.01, 0.69], "Zr92": [7.12, 11.4, 10.16], "Zr95": [11.25, 7.73, 6.87], "Zr97": [4.89, 8.95, 10.01], "Zr98": [8.03, 8.12, 0.91], "Zr103": [11.7, 2.78, 11.06], "La108": [7.53, 10.76, 3.39]}}]}